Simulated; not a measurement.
{"formula": "Cs3RbHg2Cl8", "space_group": "P-3m1", "property": "orbital make-up of the electronic states", "method": {"name": "r²SCAN+rVV10, with Löwdin's projections of the states", "program": "our DFT code", "known_error": "In our tests on 61 crystals, our DFT code and VASP agreed within 0.05 eV on a centre and 1 point on a share nine times in ten, but another choice of orbitals often changes a share by 10 to 60% of itself, and typically moves a centre by 0.1 eV, or by 0.3 for an early metal's d and 0.7 for a metal's p."}, "notes": ["Our DFT code projects the states on free atoms' orbitals, made orthogonal by Löwdin's method, and our own script averages over energy, so counts and shares are approximate.", "A shell's centre is the mean energy of the middle 80% of its filled states, over all its element's atoms, and its marks are the means around their 10% and 90% points. Its count includes its share of the bonds, so a formally empty shell has one too.", "Energies are from the valence-band top, and states are counted down to −17 eV. A shell may have gaps between its marks, so its centre is a mean and needn't be a level. Weight in a distant band can pull a mark far out, and the centre too.", "The shares of the highest filled and the lowest empty state are means over any states that are degenerate with them. Those within 0.3 eV can differ, since a flatter band nearby can outweigh that state.", "The empty d shell of Cs isn't projected on, so the other atoms' shares take in part of that weight.", "These states are calculated without spin–orbit coupling, which would split Cs 5p, Hg 5d and Rb 4p.", "The remaining notes are on the crystal's structure and ground state.", "The gap of a halide in r²SCAN+rVV10 is typically 25 to 35% too narrow, by our tests."], "caution": "Some of these results are doubtful; see the notes after them.", "structure": {"cell": {"a": 7.647, "c": 9.994}, "sites": [["Cs", "1a", 0, 0, 0], ["Cs", "2d", "1/3", "2/3", 0.4011], ["Rb", "1b", 0, 0, 0.5], ["Hg", "2d", "1/3", "2/3", 0.8349], ["Cl", "2d", "1/3", "2/3", 0.0736], ["Cl", "6i", 0.1699, 0.8301, 0.7032]], "relaxed_in": "r²SCAN+rVV10", "starting_structure": "a calculated one from the Alexandria database"}, "values": {"filled_shells": {"Cs 5p": {"electrons_per_atom": 6.0, "centre_eV": -6.44, "lower_mark_eV": -6.6, "upper_mark_eV": -6.2}, "Rb 4p": {"electrons_per_atom": 6.0, "centre_eV": -8.55, "lower_mark_eV": -8.6, "upper_mark_eV": -8.2}, "Hg 5d": {"electrons_per_atom": 10.0, "centre_eV": -4.94, "lower_mark_eV": -5.2, "upper_mark_eV": -2.8}, "Cl 3p": {"electrons_per_atom": 5.7, "centre_eV": -0.98, "lower_mark_eV": -3.0, "upper_mark_eV": -0.3}}, "shares_within_0.3_eV_of_the_valence_band_top_percent": {"Cl 3p": 89, "Hg 5d": 10, "the rest": 2}, "shares_within_0.3_eV_of_the_conduction_band_bottom_percent": {"Cl 3p": 26, "Hg 5d": 1, "the rest": 74}, "shares_of_the_highest_filled_state_percent": {"Cl 3p": 90, "Hg 5d": 9, "the rest": 1}, "shares_of_the_lowest_empty_state_percent": {"Cl 3p": 22, "Hg 5d": 1, "the rest": 77}}, "ground_state": {"method": "r²SCAN+rVV10", "program": "our DFT code", "energy_above_hull_meV_per_atom": 76, "magnetic_order": "none"}, "notes_on_the_results": {"notes": ["The highest energy at which Cs 5p holds most of the states is −6.21 eV, and the next band begins 0.90 eV above that. The highest energy at which Rb 4p holds most of the states is −8.46 eV, and the next band begins 1.85 eV above that.", "The rest of the states lies in shells that aren't named, such as most elements' outer s, or in no orbital, as between the atoms. At the conduction-band bottom it is so large that the named shells are a poor description. Most metals' empty p shells aren't projected on, so their neighbours' counts and shares take in part of that weight."]}, "run_times": {"this_property": ["Our DFT code, r²SCAN+rVV10 single point with density of states (14 atoms, 48 k-points, 486-point k-mesh for the density of states): 31 s on 16 vCPUs (Intel Xeon)."]}}